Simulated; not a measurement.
{"formula": "Au4InSb", "space_group": "P2/c", "property": "electric field gradients and quadrupole couplings", "method": {"name": "r²SCAN", "program": "dft", "known_error": "These runs use's own PAW data, which differ from the ground state's."}, "notes": ["The gradients are for atoms at rest. Vzz is the tensor's principal value of largest size. A coupling is the size of eQVzz/h, for the isotope's tabulated quadrupole moment Q (Stone, IAEA, INDC(NDS)-0833, 2021). A site's number counts its element's sites in the structure's order.", "Spin–orbit coupling is left out, which can move the gradients at and beside Au, In and Sb. In our tests it moved some heavy elements' by next to nothing, and Bi's in Bi₂Se₃ by over half."], "caution": "Some of these results are doubtful; see the notes after them.", "values": {"sites": {"Au1": {"Vzz_1e21_V_per_m2": 12.7, "asymmetry": 0.2, "Vzz_axis": "at 89° to its shortest bond (to Au)", "isotope": "197Au", "quadrupole_coupling_size_MHz": 168, "highest_NQR_line_MHz": 84.4}, "Au2": {"Vzz_1e21_V_per_m2": 14.3, "asymmetry": 0.51, "Vzz_axis": "at 85° to its shortest bond (to In)", "isotope": "197Au", "quadrupole_coupling_size_MHz": 189, "highest_NQR_line_MHz": 98.5}, "In": {"Vzz_1e21_V_per_m2": -10.2, "asymmetry": 0.8, "isotope": "115In", "quadrupole_coupling_size_MHz": 191, "highest_NQR_line_MHz": 30.1}, "Sb": {"Vzz_1e21_V_per_m2": 7.09, "asymmetry": 0.61, "isotope": "121Sb", "quadrupole_coupling_size_MHz": 93.1, "highest_NQR_line_MHz": 26.3}}}, "structure": {"cell": {"a": 7.04, "b": 6.63, "c": 5.627, "beta": 101.94}, "sites": [["Au", "4g", 0.1816, 0.0471, 0.4512], ["Au", "4g", 0.3081, 0.4674, 0.5523], ["In", "2e", 0, 0.6713, 0.25], ["Sb", "2f", 0.5, 0.1697, 0.25]], "relaxed_in": "r²SCAN", "starting_structure": "a calculated one from the Alexandria database"}, "ground_state": {"method": "r²SCAN", "program": "dft", "energy_above_hull_meV_per_atom": 60, "magnetic_order": "none"}, "notes_on_the_results": {"notes": ["By Löwdin's projections in the DFT code, Au1's d orbitals hold 9.71 electrons, and dxy + dx²−y² − (dxz + dyz)/2 − dz² is −0.02, with z along the axis of Vzz; Au2's d orbitals hold 9.70 electrons, and dxy + dx²−y² − (dxz + dyz)/2 − dz² is −0.02, with z along the axis of Vzz. These counts move charge from anions to cations, so they compare only between sites with like neighbours, and to about 0.03 electron. A positive imbalance makes Vzz more positive, but uneven p orbitals, which aren't counted, often outweigh it.", "The gradient at Au1 and Au2 is less sure than the known error says. Those of linear gold(I) were 11 to 38% too small, and those of square-planar gold(III) up to 1.9 mm/s off, most of all where the measured one is near zero.", "At In and Sb, a coarser mesh of k-points may change the gradient by up to a quarter, or by 0.04 × 10²¹ V/m² where it is small."]}, "run_times": {"this_property": ["r²SCAN single point with electric field gradients (12 atoms, 720 k-points): 26 s on 16 vCPUs (Intel Xeon).", "r²SCAN single point with electric field gradients on a coarser k-mesh as a check (12 atoms, 350 k-points): 1.9 min on 4 vCPUs (Intel Xeon).", "r²SCAN single point (12 atoms, 350 k-points): 31 s on 16 vCPUs (Intel Xeon).", "Together these used 23 vCPU-minutes."]}}